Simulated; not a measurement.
{"formula": "Tl3USn2S6", "space_group": "C2/m", "property": "band gap", "method": {"name": "HSE06, without phonons or spin–orbit coupling", "program": "dft", "known_error": "We have no test on such magnets, and in our tests on four magnetic dioxides of actinides HSE06 missed the measured gap by 0.3 eV on average."}, "notes": ["Whether the gap is direct is judged in the zone of the magnetic cell, which is twice as large as the crystal's primitive cell and folds its bands.", "Spin–orbit coupling, which is left out, splits a partly filled f shell, and may change this gap markedly.", "The remaining notes are on the crystal's structure and ground state.", "A partly filled 5f shell has several states in r²SCAN, and a calculation can end in one that is up to 0.1 eV per atom above the lowest, with another gap and another ranking of the magnetic orders.", "The ground state's moments on uranium are the spins alone, without the orbital moments that spin–orbit coupling brings. The real moments on uranium, and their order, may be quite different, or they may vanish.", "r²SCAN puts the filled 5f levels of uranium too high and the empty ones too low, so the real gap may be much wider than r²SCAN's.", "r²SCAN+rVV10 can choose the wrong magnetic order, or give one to a crystal that really has none."], "structure": {"cell": {"a": 7.189, "b": 12.301, "c": 7.562, "beta": 107.83}, "sites": [["Tl", "2a", 0, 0, 0], ["Tl", "4g", 0, 0.3283, 0], ["U", "2d", 0, 0.5, 0.5], ["Sn", "4h", 0, 0.1671, 0.5], ["S", "4i", 0.2658, 0, 0.7113], ["S", "8j", 0.2192, 0.3454, 0.6987]], "relaxed_in": "r²SCAN+rVV10", "starting_structure": "a calculated one from the Alexandria database"}, "values": {"band_gap_eV": 1.68, "gap_type": "indirect, but nearly direct", "least_direct_gap_eV": 1.7, "band_gap_with_spin_orbit_eV": null}, "ground_state": {"method": "r²SCAN+rVV10", "program": "dft", "energy_above_hull_meV_per_atom": 5, "band_gap_eV": 1.12, "band_gap_with_spin_orbit_eV": 1.0, "magnetic_order": "antiferromagnetic"}, "notes_on_the_results": {"notes": ["HSE06 with spin–orbit coupling isn't set up here for magnets. The change that the coupling makes in r²SCAN+rVV10 would leave a gap of 1.57 eV, but what it does to this partly filled shell there needn't hold in HSE06."]}, "run_times": {"this_property": ["HSE06 single point with band energies (24 atoms, 12 k-points, bands at 8 k-points, spin-polarised): 35 min on 16 vCPUs (AMD EPYC).", "HSE06 single point with band energies (24 atoms, 12 k-points, bands at 8 k-points, spin-polarised): 50 min on 32 vCPUs (Intel Xeon).", "PBEsol+U single point, 2 runs (24 atoms, 4 k-points, spin-polarised): 28 to 42 s each on 4 vCPUs (Intel Xeon).", "PBEsol+U single point (24 atoms, 4 k-points, spin-polarised): 55 s on 16 vCPUs (Intel Xeon).", "PBEsol+U search for the lowest filling of the orbitals (24 atoms, 4 k-points, spin-polarised, light settings): 11 min on 4 vCPUs (Intel Xeon).", "Together these used 37 vCPU-hours."]}}